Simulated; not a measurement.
{"formula": "RbCrP2Se5S2", "space_group": "C2", "property": "magnetic ground state among collinear orders", "method": {"name": "r²SCAN+rVV10", "program": "dft", "known_error": "On insulators without a U in our tests, it told rightly whether a magnet has a net moment or is an antiferromagnet in 124 of 135, missed measured ordered moments by 0.4 μB on average, and gave an order to 9 of 22 that really have none. Its competing phases and elements may have used any of our builds. Put on one zero, their energies agreed within 0.13 meV per atom in nine of ten, but about one magnetic run in fifty ended in another state."}, "notes": ["The moments are spins alone, and a site's is that within a sphere whose radius is about 0.4 of its atom's shortest bond.", "Without a U, the gap in r²SCAN+rVV10 of a compound with moments on an open d shell can be several times too narrow."], "caution": "Some of these results are doubtful; see the notes after them.", "values": {"magnetic_order": "antiferromagnetic", "kind_of_order_is_decided_in_this_method": true, "net_moment_μB_per_formula_unit": 0.0, "site_moments_μB": {"Cr": [2.78, -2.78]}, "list_of_orders": [{"order": "the ground state's order (spins opposed in all of the Cr–Cr pairs at 6.65 Å and none at 6.69 Å)", "energy_meV_per_magnetic_atom": -5.7}, {"order": "spins opposed in all of the Cr–Cr pairs at 6.65 Å and all at 6.69 Å", "energy_meV_per_magnetic_atom": -5.5}, {"order": "spins opposed in half of the Cr–Cr pairs at 6.65 Å and none at 6.69 Å", "energy_meV_per_magnetic_atom": -4.0}, {"order": "spins opposed in half of the Cr–Cr pairs at 6.65 Å and all at 6.69 Å", "energy_meV_per_magnetic_atom": -3.5}, {"order": "parallel spins", "energy_meV_per_magnetic_atom": 0}]}, "structure": {"cell": {"a": 9.025, "b": 9.764, "c": 6.689, "beta": 99.22}, "sites": [["Rb", "2a", 0, 0, 0], ["Cr", "2b", 0, 0.5901, 0.5], ["P", "4c", 0.2024, 0.2504, 0.5785], ["Se", "2b", 0, 0.1069, 0.5], ["Se", "4c", 0.1491, 0.6204, 0.2112], ["Se", "4c", 0.1818, 0.7667, 0.6836], ["S", "4c", 0.1488, 0.4227, 0.7172]], "relaxed_in": "r²SCAN+rVV10", "starting_structure": "a calculated one from the Open Quantum Materials Database"}, "ground_state": {"method": "r²SCAN+rVV10", "program": "dft", "energy_above_hull_meV_per_atom": 1}, "notes_on_the_results": {"notes": ["By their coarse meshes of k-points, the list's energies can be several meV off.", "Spins are opposed in all of the Cr–Cr pairs at 6.65 Å and in none at 6.69 Å. The spins form alternating (010) layers, 4.9 Å apart. With its spins parallel, the net moment is 3.00 μB per formula unit, which counts the spin outside the spheres too.", "This is the lowest state found from seven collinear starts. The list's distances and energies, per Cr, are from rougher runs with fewer k-points, on the structure relaxed from parallel spins. With the full k-points, and relaxed only where that promised a gain, this state lies 5.6 meV per Cr below parallel spins. Relaxing this order promised next to no gain, so its structure is the one to which the parallel start relaxed. The list leaves out further states, from +0.5 up."]}}